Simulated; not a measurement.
{"formula": "Ca4CdTe5", "space_group": "R-3m", "property": "relaxed structure and formation energy", "method": {"name": "r²SCAN+rVV10", "program": "dft"}, "notes": ["A learned potential took the relaxation's first steps, and DFT finished it. No distortion of lower symmetry was looked for, except any that an order of spins or orbitals brings, so the crystal may be unstable against one.", "The values with spin–orbit coupling rest on a further run, with no atom moved. All the others leave it out.", "The hull is built from a list of measured and predicted phases of these elements, in the same method. Most of those were relaxed by a learned potential and then loosely by DFT, which in a few left the potential's cell as it was.", "A label such as Ca1 counts that element's sites, in the structure's order.", "The formation energy is relative to fcc Ca, hcp Cd and trigonal Te.", "Our list of phases has no other structure of this formula, so none was compared.", "The gap in r²SCAN+rVV10 is typically 20 to 30% too narrow, by our tests.", "With spin–orbit coupling a gap in r²SCAN+rVV10 is usually too narrow, so it needn't be nearer the real one than the gap without."], "values": {"formation_energy_eV_per_atom": -1.602, "energy_above_hull_meV_per_atom": 43, "cohesive_energy_eV_per_atom": 3.87, "band_gap_eV": 1.66, "gap_is_direct": false, "least_direct_gap_eV": 2.17, "density_g_per_cm3": 4.86, "volume_Å3_per_atom": 31.13, "magnetic_order": "none", "formation_energy_with_spin_orbit_eV_per_atom": -1.593, "band_gap_with_spin_orbit_eV": 1.4, "least_direct_gap_with_spin_orbit_eV": 2.06, "dimensions_of_bonding": 3, "is_polar": false, "nearest_neighbours_Å": {"Cd–Te": 3.06, "Ca–Te": 3.16}, "neighbours": {"Ca1": "6 Te at 3.16 Å [CaTe₆ octahedron]", "Ca2": "6 Te (3 at 3.16 and 3 at 3.18 Å) [CaTe₆ octahedron]", "Cd": "6 Te at 3.06 Å [CdTe₆ octahedron, angles 87 to 93°]", "Te1": "6 Ca at 3.16 Å", "Te2": "6 Ca at 3.16 Å", "Te3": "3 Cd at 3.06 Å and 3 Ca at 3.18 Å"}, "lowest_mixture_of_other_formulas": [{"formula": "CaTe", "space_group": "Fm-3m", "share_of_atoms": 0.8, "formation_energy_eV_per_atom": -1.927, "structure_is_from": "the Materials Project"}, {"formula": "CdTe", "space_group": "F-43m", "share_of_atoms": 0.2, "formation_energy_eV_per_atom": -0.517, "structure_is_from": "the Materials Project"}], "energy_above_that_mixture_meV_per_atom": 43}, "structure": {"cell": {"a": 4.451, "c": 54.431}, "sites": [["Ca", "6c", 0, 0, 0.2006], ["Ca", "6c", 0, 0, 0.3984], ["Cd", "3a", 0, 0, 0], ["Te", "3b", 0, 0, 0.5], ["Te", "6c", 0, 0, 0.0989], ["Te", "6c", 0, 0, 0.3027]], "relaxed_in": "r²SCAN+rVV10", "before_relaxation": {"source": "a calculated one from the Alexandria database", "space_group": "R-3m", "cell": {"a": 4.491, "c": 54.864}, "sites": [["Ca", "6c", 0, 0, 0.2005], ["Ca", "6c", 0, 0, 0.3985], ["Cd", "3a", 0, 0, 0], ["Te", "3b", 0, 0, 0.5], ["Te", "6c", 0, 0, 0.099], ["Te", "6c", 0, 0, 0.3025]]}}, "notes_on_the_results": {"notes": ["Through its 6 Te, Ca1 shares edges with 12 Ca, and corners with 6 Ca (Ca–Te–Ca 180°). Through its 6 Te, Ca2 shares edges with 9 Ca and 3 Cd, and corners with 3 Ca (Ca–Te–Ca 180°) and 3 Cd. Through its 6 Te, Cd shares edges with 6 Ca and 6 Cd, and corners with 6 Ca.", "No moments survive from a start with parallel spins.", "The band gap is indirect, from the zone-boundary point k = (0, 0, 1.5) to the zone-boundary point k = (0, 0.5, 1). The least direct gap lies at the zone-boundary point k = (0, 0.5, 1). Here k is in the reciprocal axes of the conventional cell."], "on_the_method": {"known_error": "On compounds with a large volume per atom in our tests, it missed measured formation enthalpies by 0.06 eV per atom and volumes by 1.7% on average. Its competing phases and elements may have used any of our builds. Put on one zero, their energies agreed within 0.13 meV per atom in nine of ten, but about one magnetic run in fifty ended in another state."}}, "run_times": {"relaxation_and_ground_state": ["The learned potential PET-MAD, first guess at the structure, which DFT may not use (10 atoms): 15 s on 4 vCPUs (Intel Xeon).", "r²SCAN+rVV10 single point, 3 runs (10 atoms): from 7 s (25 k-points) to 17 s (169 k-points) on 4 vCPUs (Intel Xeon), summing to 36 s.", "r²SCAN+rVV10 relaxation (10 atoms, 25 k-points, 5 steps): 12 s on 4 vCPUs (Intel Xeon).", "r²SCAN+rVV10 single point with band energies, 2 runs (10 atoms, 25 k-points): 14 s (bands at 13 k-points) and 17 s (bands at 36 k-points) on 4 vCPUs (Intel Xeon).", "r²SCAN+rVV10+SOC single point with band energies, 2 runs (10 atoms, 25 k-points): 16 s (bands at 10 k-points) and 18 s (with a search for the band edges over many further k-points) on 16 vCPUs (Intel Xeon).", "Together these used 15 vCPU-minutes."]}}